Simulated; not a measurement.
{"material": "amorphous SiO₂/largely crystalline HfO₂ with an oxide layer of 50% B and 50% Zr", "family": "dipole layers between amorphous silica and largely crystalline hafnia", "design": {"dopant": "B", "codopant": "Zr", "share": 50}, "added_cations_1e14_per_cm2": {"B": 3.63, "Zr": 3.63}, "method": "Learned potentials made this structure. NEP89 quenched the two films, and PET-MAD relaxed them, and then, with every mass set to 25 u, melted the middle of the stack at 5000 K, held it at 3200 K for 4.5 ps, cooled it to 1400 K in 9 ps and then to 100 K, and relaxed it. r²SCAN at 500 eV (PAW, Γ point, dipole correction) then relaxed it for up to 12 steps, towards 0.12 eV/Å. Atoms tagged 0 stayed where the potentials put them, and those tagged 2 moved as one body. The undoped stacks' and crystalline oxides' values were calculated beforehand in the DFT code, with the same PAW files. A threshold shift is the vacuum step of a blank, which is the same stack with a layer of HfO₂, less this stack's.", "check_against_measurements": "This method missed its check: for six elements, differences between mean shifts were 0.32 V off, where 0.25 was allowed and predicting no change gives 0.44. That supports a large change's direction, and not its size. The other quantities are unchecked. No measured shift was compared for B. No measured shift was compared for Zr.", "limits": "There is no silicon channel, gate metal or fixed charge, and the layer was put at the interface by hand. The potentials have no explicit long-range electrostatics. PET-MAD's energies favour large dipoles more than r²SCAN's do, so it probably exaggerates differences between layers. The slab's free faces can set its gap. The melt's height is fixed by an assumed volume for each oxide, which the added thickness mostly repeats.", "note": "This is one small glass. Its step scatters from glass to glass by 0.6 to 1.2 V, depending on the layer, so only the mean of many is a prediction. A state's shares are as the DFT code divides it among the atoms, and another division would give other shares.", "zero_of_the_shifts": "The blank only adds HfO₂ to HfO₂, which should shift nothing, yet its vacuum step lies 0.26 ± 0.05 V from that of the stack with no layer, for an unknown cause. So the zero of these shifts is unsure by about that much, and those from the blank were mostly more negative than the measured ones. This layer's mean shift is negative from the blank and positive from the stack with no layer, so the calculation doesn't show which way it moves a threshold.", "threshold_shift_of_all_cells_V": {"mean": -0.126, "standard_error": 0.064, "cells": 127, "mean_from_the_stack_with_no_layer": 0.138}, "r2SCAN": {"vacuum_step_hafnia_less_silica_eV": -2.065, "slab_gap_eV": 3.858, "highest_filled_state_shares": {"Si": 0.01, "O": 0.95, "Hf": 0.01, "B": 0.01, "Zr": 0.02}, "lowest_empty_state_shares": {"Si": 0.0, "O": 0.42, "Hf": 0.25, "B": 0.0, "Zr": 0.33}, "threshold_shift_V": 0.798, "largest_force_left_eV_per_angstrom": 0.061, "dopants": {"B": {"effective_coordination_number": 2.97, "oxygen_bond_angstrom": 1.371, "share_of_its_oxygens_on_Si": 0.5, "share_of_its_oxygens_on_Hf": 0.25}, "Zr": {"effective_coordination_number": 4.93, "oxygen_bond_angstrom": 2.067, "share_of_its_oxygens_on_Si": 0.16, "share_of_its_oxygens_on_Hf": 0.63}}, "Si_O_Si_bridges": 44, "oxygens_on_one_Si": 8, "O_O_bonds": 0}, "structure_from_the_learned_potentials": {"cell_angstrom": [10.5, 10.5, 29.0], "elements": "Si O Si O O O O O O Si O O Si O O O Si O O O Si O O O Si O O O O O Si O Si Si Si Si Si Si O O O O O Si Si O O O Si O O Si O Si Si O O Si O Si O O O O Si O O O O O Si O O O O Hf O O O O Hf O O Hf O Hf Hf O O O O O Hf O Hf O Hf O Hf Hf Hf O Hf O Hf O Hf O Hf O O Hf O O Hf O Hf O O O O O O Hf Hf Hf Hf O O O O Hf O O O O O O O O O Hf O O O O O B O O O Zr Zr O O B Zr Zr B B O O O O O O", "tags": "1101011001111011100000001111101011110001110010010010100110011011100100011222211212221212111121121112121222112221121122111211122112222222111122121111111111111111111111", "positions_angstrom": [[8.318, 2.937, 11.788], [8.005, 2.284, 13.223], [9.562, 9.841, 6.555], [7.545, 4.377, 11.792], [8.583, 8.67, 5.947], [9.922, 3.045, 11.68], [1.557, 1.454, 11.87], [3.155, 3.699, 8.11], [9.185, 4.072, 5.85], [1.516, 5.612, 12.175], [3.15, 0.008, 10.248], [2.41, 9.658, 12.568], [7.816, 7.593, 9.696], [2.905, 9.26, 7.843], [3.956, 8.008, 10.152], [5.904, 3.757, 9.869], [2.878, 9.078, 9.484], [1.441, 1.63, 7.546], [7.373, 2.01, 6.03], [2.531, 6.176, 7.56], [7.741, 3.559, 6.481], [5.068, 5.57, 7.84], [2.299, 7.861, 5.62], [6.284, 1.317, 8.301], [2.852, 0.491, 11.792], [1.233, 2.912, 9.792], [9.415, 7.793, 9.846], [7.354, 6.985, 16.263], [7.126, 8.45, 10.885], [8.574, 0.166, 7.572], [1.163, 8.962, 13.26], [7.752, 3.458, 8.137], [3.943, 6.584, 10.969], [6.875, 2.598, 9.206], [5.298, 0.568, 13.571], [7.121, 9.086, 12.38], [7.122, 0.737, 7.045], [2.515, 6.272, 5.942], [0.587, 4.054, 7.566], [4.045, 1.14, 12.662], [6.224, 10.421, 12.392], [3.371, 5.481, 9.94], [2.121, 0.061, 5.642], [1.067, 1.28, 5.977], [6.532, 5.041, 10.71], [4.037, 5.784, 5.466], [10.129, 0.573, 5.642], [1.41, 8.49, 9.822], [3.575, 5.255, 8.394], [0.416, 9.106, 7.067], [0.094, 9.997, 14.033], [7.108, 8.424, 6.646], [5.393, 5.989, 11.386], [5.492, 5.781, 6.28], [1.964, 9.177, 6.517], [0.283, 8.217, 12.156], [6.668, 8.073, 13.549], [1.657, 3.068, 8.282], [7.347, 8.009, 8.206], [0.989, 2.867, 11.364], [7.434, 6.028, 9.805], [6.373, 9.893, 6.487], [0.68, 6.085, 10.845], [1.851, 4.039, 12.059], [0.304, 7.648, 10.632], [0.985, 2.749, 5.268], [1.237, 5.369, 5.394], [7.78, 2.103, 10.472], [6.233, 7.219, 6.014], [6.572, 4.59, 5.953], [0.334, 4.105, 5.965], [9.336, 9.206, 17.813], [1.88, 8.092, 14.409], [2.31, 8.152, 21.912], [0.546, 3.218, 23.727], [4.058, 7.038, 22.198], [5.804, 5.631, 21.713], [0.538, 1.479, 19.925], [5.844, 1.683, 18.152], [7.563, 0.411, 23.664], [5.809, 0.248, 19.635], [4.054, 3.222, 23.725], [0.553, 0.409, 23.67], [4.052, 1.787, 22.2], [2.184, 3.887, 18.013], [0.558, 7.035, 22.205], [8.181, 5.081, 16.274], [7.55, 3.221, 23.723], [0.554, 6.694, 20.072], [6.73, 4.46, 17.747], [2.236, 6.548, 18.059], [0.486, 4.168, 19.773], [9.301, 4.371, 23.3], [2.306, 9.035, 18.468], [5.803, 5.369, 19.466], [2.297, 0.375, 21.715], [9.242, 0.059, 19.616], [7.624, 4.146, 19.995], [7.609, 2.771, 18.479], [2.3, 4.37, 23.3], [2.35, 0.107, 19.663], [5.802, 2.902, 21.905], [0.592, 2.638, 18.162], [4.051, 5.662, 23.666], [0.548, 1.784, 22.198], [4.065, 8.47, 23.727], [7.65, 7.97, 18.079], [4.289, 9.49, 19.724], [5.803, 4.372, 23.294], [7.558, 8.471, 23.725], [5.809, 8.155, 21.903], [4.007, 7.971, 18.344], [9.28, 3.904, 17.829], [9.301, 5.631, 21.719], [2.288, 5.257, 19.593], [8.548, 10.39, 15.007], [9.311, 9.623, 23.296], [9.312, 8.152, 21.911], [7.358, 6.8, 19.772], [2.395, 1.345, 18.082], [0.404, 9.433, 19.853], [0.563, 8.468, 23.732], [7.592, 1.492, 20.114], [3.936, 2.68, 18.137], [9.339, 5.275, 19.613], [7.554, 1.787, 22.194], [5.811, 9.62, 23.295], [9.126, 1.296, 18.011], [9.905, 5.374, 15.43], [5.806, 0.378, 21.713], [7.549, 5.663, 23.672], [7.558, 7.038, 22.199], [4.055, 0.411, 23.668], [2.3, 2.899, 21.915], [9.307, 0.378, 21.708], [2.295, 5.626, 21.717], [4.168, 4.137, 19.569], [0.996, 8.879, 16.404], [5.806, 8.737, 17.499], [4.051, 6.733, 20.08], [0.552, 5.66, 23.677], [2.31, 9.62, 23.3], [7.468, 9.511, 19.541], [9.3, 2.905, 21.906], [4.266, 3.612, 16.455], [0.567, 5.796, 13.454], [3.353, 8.107, 16.263], [9.172, 10.016, 13.856], [7.472, 3.571, 15.175], [8.648, 9.61, 12.703], [1.795, 5.316, 15.42], [5.608, 8.041, 15.258], [3.595, 5.441, 16.239], [4.772, 6.31, 14.929], [2.889, 6.518, 12.204], [2.124, 8.384, 15.719], [0.577, 7.96, 18.412], [10.12, 0.024, 16.252], [0.607, 5.481, 14.794], [7.136, 2.592, 14.266], [4.91, 6.211, 17.79], [9.335, 6.602, 18.061], [4.961, 9.91, 14.648], [0.47, 1.726, 16.332], [5.981, 1.853, 14.337], [4.041, 1.473, 20.083]]}, "structure_after_r2SCAN": {"cell_angstrom": [10.5, 10.5, 29.0], "elements": "Si O Si O O O O O O Si O O Si O O O Si O O O Si O O O Si O O O O O Si O Si Si Si Si Si Si O O O O O Si Si O O O Si O O Si O Si Si O O Si O Si O O O O Si O O O O O Si O O O O Hf O O O O Hf O O Hf O Hf Hf O O O O O Hf O Hf O Hf O Hf Hf Hf O Hf O Hf O Hf O Hf O O Hf O O Hf O Hf O O O O O O Hf Hf Hf Hf O O O O Hf O O O O O O O O O Hf O O O O O B O O O Zr Zr O O B Zr Zr B B O O O O O O", "tags": "1101011001111011100000001111101011110001110010010010100110011011100100011222211212221212111121121112121222112221121122111211122112222222111122121111111111111111111111", "positions_angstrom": [[8.272, 2.906, 11.777], [7.912, 2.16, 13.157], [9.562, 9.841, 6.555], [7.479, 4.334, 11.819], [8.583, 8.67, 5.947], [9.876, 3.056, 11.699], [1.459, 1.419, 11.854], [3.155, 3.699, 8.11], [9.185, 4.072, 5.85], [1.455, 5.567, 12.114], [3.083, -0.027, 10.26], [2.264, 9.618, 12.559], [7.778, 7.516, 9.665], [2.905, 9.26, 7.843], [3.911, 7.982, 10.163], [5.866, 3.722, 9.866], [2.841, 9.051, 9.476], [1.441, 1.63, 7.546], [7.373, 2.01, 6.03], [2.531, 6.176, 7.56], [7.741, 3.559, 6.481], [5.068, 5.57, 7.84], [2.299, 7.861, 5.62], [6.284, 1.317, 8.301], [2.74, 0.445, 11.792], [1.202, 2.903, 9.785], [9.372, 7.716, 9.784], [7.138, 6.793, 16.154], [7.035, 8.343, 10.834], [8.574, 0.166, 7.572], [1.009, 8.894, 13.194], [7.752, 3.458, 8.137], [3.903, 6.556, 10.974], [6.864, 2.596, 9.192], [5.167, 0.407, 13.544], [6.991, 8.963, 12.321], [7.122, 0.737, 7.045], [2.515, 6.272, 5.942], [0.587, 4.054, 7.566], [3.927, 1.063, 12.692], [6.042, 10.261, 12.33], [3.356, 5.454, 9.94], [2.121, 0.061, 5.642], [1.067, 1.28, 5.977], [6.484, 5.001, 10.717], [4.037, 5.784, 5.466], [10.129, 0.573, 5.642], [1.368, 8.461, 9.781], [3.575, 5.255, 8.394], [0.416, 9.106, 7.067], [-0.079, 9.894, 13.981], [7.108, 8.424, 6.646], [5.352, 5.958, 11.396], [5.492, 5.781, 6.28], [1.964, 9.177, 6.517], [0.165, 8.153, 12.072], [6.564, 7.938, 13.491], [1.657, 3.068, 8.282], [7.347, 8.009, 8.206], [0.933, 2.847, 11.352], [7.393, 5.954, 9.784], [6.373, 9.893, 6.487], [0.678, 6.034, 10.752], [1.823, 4.0, 12.048], [0.263, 7.588, 10.552], [0.985, 2.749, 5.268], [1.237, 5.369, 5.394], [7.775, 2.091, 10.445], [6.233, 7.219, 6.014], [6.572, 4.59, 5.953], [0.334, 4.105, 5.965], [9.053, 8.946, 17.708], [1.686, 7.973, 14.32], [2.007, 7.889, 21.797], [0.244, 2.956, 23.612], [3.756, 6.776, 22.084], [5.501, 5.369, 21.598], [0.237, 1.223, 19.823], [5.557, 1.464, 18.039], [7.26, 0.149, 23.549], [5.529, 0.022, 19.519], [3.752, 2.96, 23.61], [0.25, 0.147, 23.555], [3.75, 1.525, 22.086], [1.907, 3.628, 17.924], [0.256, 6.773, 22.09], [8.039, 4.919, 16.205], [7.248, 2.958, 23.608], [0.249, 6.44, 19.958], [6.51, 4.278, 17.638], [1.941, 6.29, 17.944], [0.213, 3.918, 19.689], [8.998, 4.108, 23.185], [2.025, 8.753, 18.419], [5.537, 5.107, 19.349], [1.994, 0.112, 21.6], [8.946, -0.187, 19.507], [7.335, 3.872, 19.877], [7.326, 2.534, 18.314], [1.998, 4.108, 23.185], [2.065, -0.148, 19.557], [5.5, 2.64, 21.79], [0.317, 2.403, 18.078], [3.748, 5.399, 23.552], [0.246, 1.522, 22.083], [3.762, 8.208, 23.612], [7.372, 7.727, 17.992], [4.028, 9.253, 19.596], [5.501, 4.109, 23.179], [7.255, 8.208, 23.61], [5.506, 7.892, 21.789], [3.738, 7.728, 18.236], [9.043, 3.658, 17.735], [8.999, 5.368, 21.604], [2.02, 5.013, 19.475], [8.342, 10.251, 14.91], [9.009, 9.361, 23.181], [9.009, 7.89, 21.797], [7.075, 6.553, 19.685], [2.102, 1.071, 17.975], [0.099, 9.181, 19.74], [0.26, 8.205, 23.618], [7.307, 1.259, 19.982], [3.64, 2.424, 18.012], [9.058, 5.004, 19.515], [7.251, 1.524, 22.079], [5.509, 9.358, 23.18], [8.844, 1.037, 17.885], [9.717, 5.248, 15.286], [5.503, 0.116, 21.598], [7.247, 5.401, 23.557], [7.256, 6.775, 22.084], [3.752, 0.149, 23.554], [1.997, 2.636, 21.8], [9.004, 0.115, 21.594], [1.992, 5.364, 21.602], [3.906, 3.883, 19.443], [0.746, 8.636, 16.334], [5.547, 8.488, 17.383], [3.746, 6.477, 19.966], [0.25, 5.397, 23.562], [2.007, 9.358, 23.186], [7.172, 9.272, 19.43], [8.998, 2.643, 21.792], [4.012, 3.37, 16.35], [0.408, 5.732, 13.328], [3.102, 7.872, 16.192], [9.008, 9.914, 13.768], [7.397, 3.326, 15.181], [8.505, 9.533, 12.602], [1.605, 5.116, 15.264], [5.437, 7.84, 15.147], [3.4, 5.21, 16.089], [4.586, 6.112, 14.813], [2.823, 6.482, 12.191], [1.885, 8.179, 15.645], [0.298, 7.706, 18.303], [9.873, -0.184, 16.186], [0.421, 5.347, 14.646], [7.062, 2.392, 14.228], [4.643, 5.964, 17.684], [9.031, 6.311, 17.938], [4.796, 9.73, 14.59], [0.21, 1.519, 16.246], [5.923, 1.637, 14.32], [3.743, 1.226, 19.968]]}, "run_times": ["melt and quench of 2 cells with the learned potential PET-MAD, 64 runs (166 atoms): 2,030 to 6,661 s each on 4 vCPUs (AMD EPYC, Intel Xeon).", "r²SCAN relaxation, 127 runs (166 atoms): 93 to 760 s each on 16 vCPUs (AMD EPYC, Intel Xeon).", "HSE06 single point, 4 runs (166 atoms): 392 to 608 s each on 16 vCPUs (AMD EPYC)."]}